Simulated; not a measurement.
{"material": "amorphous Hf₅₄Si₂₉La₁₇ oxide", "family": "amorphous high-κ oxides", "design": {"base": "Hf", "second": "La", "second_percent": 17, "third": "Si", "third_percent": 29, "fourth": null, "fourth_percent": 0, "nitrogen": 0}, "nominal_atomic_percent": {"Hf": 18.52, "La": 5.83, "O": 65.69, "Si": 9.95}, "method": "One cell of this glass, which learned potentials quenched from the melt and DFT then relaxed. One cell's values scatter about the glass's. Springs kept the hot anions from pairing. So fast a quench leaves more disorder than a real glass has, and the composition may really crystallise or unmix. VASP then calculated the cells in r²SCAN+rVV10 at one k-point, without spin. A cell counts as relaxed if no force is over 0.15 eV/Å. A learned potential proposes how the ions follow a strain or a field, and directions in which it slides are pinned. That can leave one cell's modulus a fifth too high. The moduli are Voigt's averages, an upper bound. Neighbours are counted within 1.32 times the cation's usual distance to its three nearest anions, and their means are over the cations. The mean bond length averages each kind of bond's median. The formation energy is from the elements' crystals and molecules, whose runs had their own cutoff and k-meshes, with no correction. The electrons' responses are plain r²SCAN's. The spectrum is of independent electrons on a finer mesh, with the empty bands raised by HSE06's shift. Tauc's line is fitted where α is 30,000 to 200,000 per cm, and no gap is given where it ends well below the cells' lowest transitions. The index is at 633 nm, from ε∞ in a finite field, with that spectrum's dispersion.", "check_against_measurements": {"summary": "Against measurements on dense films and bulk glasses of oxides and oxynitrides, this method's mean error, and its root-mean-square error in a change, were: density 1% low and 5% (45 cases); Young's modulus 18% low and 21% (29 cases); index 1% high and 3% (34 cases); dielectric constant κ 3% low and 37% (76 cases); Tauc gap 13% low and 23% (31 cases, and 1 with no value). Over amorphous materials of all sorts, they were 1% high and 2% for 50 bond lengths, and 1% high and 13% for 53 coordination numbers. No formation energy or thermal conductivity was compared.", "properties": {"density": {"bar": "met", "least_change_taken_as_resolved": "12%"}, "Young's modulus": {"bar": "missed, with an error in a change of 21% (23% among films), against a bar of 11% and 64% for predicting no change", "least_change_taken_as_resolved": "26%"}, "refractive index": {"bar": "missed, with an error in a change of 4.1% among films, against a bar of 3.5% and 19% for predicting no change", "least_change_taken_as_resolved": "7%"}, "dielectric constant κ": {"bar": "missed, with an error in a change of 37% (45% among films), against a bar of 15% and 90% for predicting no change", "least_change_taken_as_resolved": "57%"}, "Tauc gap": {"bar": "missed, with an error in a change of 23%, against a bar of 9% and 39% for predicting no change", "least_change_taken_as_resolved": "26%"}, "mean bond length": {"bar": "missed, with an error in a change of 2.7% among films, against a bar of 2% and 22% for predicting no change", "least_change_taken_as_resolved": "4%"}, "mean coordination number": {"bar": "missed, with an error in a change of 13% (15% among films), against a bar of 10% and 69% for predicting no change", "least_change_taken_as_resolved": "17%"}}}, "doubts": [], "atoms_in_the_cell": {"Hf": 19, "La": 6, "O": 67, "Si": 10}, "density_g_per_cm3": 6.668, "youngs_modulus_gpa": 101.94, "mean_coordination": 5.686, "mean_bond_length_angstrom": 2.097, "formation_energy_ev_per_atom": -3.542, "static_dielectric_constant": 13.533, "refractive_index": 1.896, "tauc_gap_ev": 5.898, "bulk_modulus_gpa": 87.627, "shear_modulus_gpa": 39.024, "electronic_dielectric_constant": 3.511, "hse06_gap_between_levels_at_gamma_ev": 5.635, "failures": [], "structure_from_the_learned_potential": {"cubic_cell_side_angstrom": 11.167, "positions_angstrom": {"Hf": [[1.964, 8.95, 7.476], [10.691, 8.324, 5.089], [0.264, 4.916, 5.211], [0.007, 6.492, 8.576], [7.609, 6.674, 6.668], [2.891, 5.604, 11.088], [7.704, 10.644, 1.86], [2.829, 1.813, 1.637], [6.586, 2.949, 0.623], [9.685, 10.749, 10.612], [2.168, 0.623, 9.504], [3.964, 6.664, 5.498], [2.549, 4.821, 2.861], [0.153, 11.117, 2.745], [0.256, 0.362, 6.27], [5.626, 3.755, 6.029], [4.765, 6.597, 8.68], [5.813, 1.165, 3.273], [3.085, 10.254, 4.585]], "La": [[6.522, 9.303, 4.824], [4.265, 9.284, 0.379], [8.766, 2.383, 4.786], [2.516, 3.967, 8.004], [10.815, 7.058, 1.855], [7.97, 7.76, 10.169]], "O": [[3.272, 10.009, 9.204], [10.587, 4.075, 0.638], [3.024, 0.561, 0.13], [8.796, 7.685, 5.291], [0.662, 1.871, 1.782], [9.266, 7.542, 7.906], [9.664, 4.312, 5.237], [0.495, 7.683, 6.846], [0.636, 10.657, 10.48], [4.174, 5.73, 1.894], [3.704, 2.911, 6.039], [7.278, 4.832, 6.18], [5.947, 2.588, 7.594], [6.768, 6.427, 8.578], [3.874, 7.217, 10.446], [5.527, 0.105, 8.421], [0.534, 4.223, 3.049], [10.457, 8.678, 0.0], [8.079, 3.972, 10.914], [3.241, 7.329, 7.368], [1.228, 10.853, 7.895], [0.513, 5.153, 7.231], [4.809, 0.029, 4.571], [9.696, 1.375, 9.855], [3.866, 9.833, 6.78], [4.485, 5.244, 6.995], [1.151, 3.091, 5.701], [2.35, 5.616, 4.72], [10.969, 9.189, 3.248], [8.508, 6.795, 1.283], [2.798, 2.76, 3.582], [2.661, 3.696, 0.983], [5.39, 8.671, 8.866], [9.526, 2.752, 2.726], [11.104, 6.648, 4.154], [6.405, 4.361, 2.028], [7.818, 8.819, 2.78], [4.853, 5.057, 4.256], [9.236, 9.829, 8.91], [7.856, 10.067, 11.117], [1.692, 6.094, 1.557], [10.034, 3.779, 9.099], [6.369, 2.608, 4.54], [7.543, 0.144, 3.891], [9.998, 9.943, 6.416], [3.82, 8.392, 4.399], [2.172, 0.837, 5.459], [10.681, 0.691, 4.422], [4.799, 2.135, 1.822], [5.787, 2.098, 10.198], [1.327, 9.643, 5.558], [6.382, 6.764, 3.099], [0.947, 2.212, 9.04], [9.765, 11.07, 1.492], [1.438, 5.584, 9.712], [10.246, 1.705, 7.243], [1.013, 8.275, 9.251], [7.469, 9.178, 6.994], [4.071, 4.841, 9.594], [1.92, 8.738, 0.642], [5.67, 10.519, 2.031], [5.864, 7.298, 5.932], [2.256, 11.061, 2.862], [9.802, 6.005, 10.133], [6.259, 7.915, 0.728], [7.316, 1.491, 1.661], [3.61, 1.829, 8.719]], "Si": [[2.495, 2.402, 5.143], [0.826, 9.031, 10.707], [7.248, 7.53, 1.954], [5.265, 1.696, 8.738], [10.486, 2.258, 8.772], [5.509, 5.42, 2.788], [9.567, 4.423, 10.546], [8.989, 9.185, 7.475], [4.638, 9.941, 8.23], [10.863, 3.216, 2.03]]}}, "structure_relaxed_by_dft": {"cubic_cell_side_angstrom": 11.157, "positions_angstrom": {"Hf": [[1.954, 8.95, 7.469], [10.687, 8.331, 5.082], [0.28, 4.91, 5.208], [0.011, 6.487, 8.566], [7.611, 6.644, 6.658], [2.894, 5.603, 11.084], [7.71, 10.638, 1.858], [2.83, 1.801, 1.637], [6.58, 2.945, 0.632], [9.673, 10.743, 10.595], [2.161, 0.62, 9.485], [3.952, 6.654, 5.503], [2.537, 4.806, 2.851], [0.158, 11.111, 2.727], [0.264, 0.381, 6.251], [5.611, 3.753, 6.033], [4.766, 6.598, 8.672], [5.813, 1.157, 3.287], [3.084, 10.238, 4.583]], "La": [[6.517, 9.265, 4.804], [4.267, 9.297, 0.387], [8.751, 2.409, 4.812], [2.513, 3.971, 8.001], [10.805, 7.062, 1.862], [7.968, 7.763, 10.147]], "O": [[3.263, 10.001, 9.179], [10.584, 4.069, 0.625], [3.023, 0.554, 0.124], [8.783, 7.687, 5.287], [0.658, 1.872, 1.773], [9.256, 7.533, 7.886], [9.653, 4.347, 5.237], [0.487, 7.681, 6.84], [0.636, 10.652, 10.469], [4.165, 5.734, 1.914], [3.689, 2.924, 6.041], [7.284, 4.796, 6.189], [5.948, 2.582, 7.592], [6.769, 6.421, 8.568], [3.887, 7.211, 10.449], [5.529, 0.102, 8.423], [0.528, 4.212, 3.051], [10.435, 8.673, 11.155], [8.07, 3.962, 10.907], [3.235, 7.329, 7.365], [1.21, 10.846, 7.883], [0.535, 5.155, 7.219], [4.809, 0.014, 4.566], [9.69, 1.38, 9.842], [3.852, 9.837, 6.759], [4.474, 5.239, 7.005], [1.12, 3.052, 5.694], [2.361, 5.579, 4.73], [10.961, 9.188, 3.243], [8.513, 6.769, 1.278], [2.788, 2.747, 3.581], [2.673, 3.692, 0.988], [5.38, 8.656, 8.838], [9.497, 2.763, 2.724], [11.122, 6.652, 4.167], [6.39, 4.365, 2.027], [7.838, 8.809, 2.763], [4.87, 5.05, 4.277], [9.223, 9.815, 8.898], [7.844, 10.061, 11.106], [1.68, 6.08, 1.552], [10.02, 3.788, 9.077], [6.365, 2.597, 4.555], [7.537, 0.138, 3.888], [9.994, 9.943, 6.402], [3.817, 8.372, 4.398], [2.194, 0.822, 5.463], [10.676, 0.695, 4.403], [4.796, 2.126, 1.832], [5.788, 2.085, 10.201], [1.322, 9.637, 5.55], [6.384, 6.771, 3.106], [0.945, 2.212, 9.017], [9.752, 11.07, 1.483], [1.442, 5.596, 9.7], [10.223, 1.71, 7.222], [1.007, 8.275, 9.24], [7.452, 9.185, 6.974], [4.067, 4.831, 9.594], [1.906, 8.723, 0.651], [5.66, 10.49, 2.03], [5.86, 7.263, 5.932], [2.261, 11.064, 2.862], [9.791, 6.009, 10.118], [6.264, 7.901, 0.721], [7.301, 1.484, 1.67], [3.604, 1.826, 8.714]], "Si": [[2.488, 2.392, 5.143], [0.817, 9.025, 10.699], [7.257, 7.516, 1.947], [5.261, 1.695, 8.738], [10.471, 2.263, 8.75], [5.506, 5.424, 2.805], [9.557, 4.424, 10.533], [8.978, 9.182, 7.454], [4.635, 9.935, 8.207], [10.84, 3.211, 2.023]]}}, "run_times": ["melt and quench on the learned potential PET-MAD-S 1.6 (with VASP's single points, to correct its pressure), 6 runs (99 to 102 atoms): 6,871 to 7,518 s each on 4 vCPUs (AMD EPYC).", "r²SCAN+rVV10 relaxation in VASP, 6 runs (99 to 102 atoms): 841 to 6,622 s each on 16 vCPUs (AMD EPYC, Intel Xeon).", "r²SCAN response to a field in VASP, 4 runs (99 to 102 atoms): 2,326 to 4,687 s each on 16 vCPUs (AMD EPYC).", "a step, with no result: 6,052 s on 16 vCPUs (AMD EPYC).", "r²SCAN+rVV10 force constants in VASP, 4 runs (99 to 102 atoms): 972 to 1,205 s each on 16 vCPUs (AMD EPYC, Intel Xeon).", "r²SCAN+rVV10 elastic constants in VASP, 6 runs (99 to 102 atoms): 1,638 to 4,924 s each on 16 vCPUs (AMD EPYC).", "HSE06 levels in VASP, 4 runs (99 to 102 atoms): 317 to 794 s each on 16 vCPUs (AMD EPYC, Intel Xeon).", "r²SCAN optical spectrum in VASP, 4 runs (99 to 102 atoms): 890 to 2,234 s each on 16 vCPUs (AMD EPYC)."]}